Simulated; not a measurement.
{"formula": "NiMn(OH)2Cl2", "space_group": "P3m1", "property": "effective masses", "method": {"name": "r²SCAN+U+rVV10 without spin–orbit coupling or phonons, as the bare bands' conductivity masses, averaged over each edge's carriers at 300 K", "program": "The DFT code and BoltzTraP2 26.3.1"}, "notes": ["A carrier's mass is the harmonic mean over directions.", "The distance to the next band is the least at one k-point, among the states within 0.1 eV of the edge.", "The masses are averaged over magnetic domains.", "A density-of-states mass is that of one band with both spins which would hold as many carriers.", "The moments are held in their order, which a real crystal may have lost at 300 K. Another order, even of nearly the same energy, can halve or double a heavy mass.", "Values are capped at 50 mₑ. A heavier mass is only rough, and the interpolation's noise can make it far too light.", "The magnetic cell is 4 times as large as the crystal's primitive cell. That folds the bands, so the next band can be the same one, brought from another wavevector.", "These masses can depend strongly on the U, and with the same U two codes differed by a quarter in one of our tests. Real carriers in such a crystal may hop as small polarons, which are left out.", "The remaining notes are on the crystal's structure and ground state.", "In our tests on oxides, the gap in r²SCAN with a U missed measured ones by 0.5 eV on average, and was about as often too wide as too narrow.", "r²SCAN+U+rVV10 can choose the wrong magnetic order, or give one to a crystal that really has none."], "caution": "Some of these results are doubtful; see the notes after them.", "values": {"electron_mass_mₑ": 4.8, "electron_masses_by_direction_mₑ": {"in the ab plane": 3.2, "along c": "over 50"}, "electron_density_of_states_mass_mₑ": 5.2, "effective_density_of_conduction_states_at_300_K_per_cm3": 3e+20, "distance_to_the_next_conduction_band_of_its_spin_eV": 0.0, "distance_to_the_conduction_bottom_of_the_other_spin_eV": 1.05, "hole_mass_mₑ": 7.5, "hole_masses_by_direction_mₑ": {"in the ab plane": 5.0, "along c": "over 50"}, "hole_density_of_states_mass_mₑ": 7.0, "effective_density_of_valence_states_at_300_K_per_cm3": 4.7e+20, "distance_to_the_next_valence_band_of_its_spin_eV": 0.0, "distance_to_the_valence_top_of_the_other_spin_eV": 0.0}, "structure": {"cell": {"a": 3.373, "c": 10.367}, "sites": [["Ni", "1a", 0, 0, 0], ["Mn", "1b", "1/3", "2/3", 0.4945], ["O", "1c", "2/3", "1/3", 0.4094], ["O", "1c", "2/3", "1/3", 0.9212], ["H", "1c", "2/3", "1/3", 0.316], ["H", "1c", "2/3", "1/3", 0.8277], ["Cl", "1a", 0, 0, 0.6558], ["Cl", "1b", "1/3", "2/3", 0.1425]], "relaxed_in": "r²SCAN+U+rVV10 (U = 2.4 eV on Ni and 1.7 eV on Mn)", "starting_structure": "a calculated one from the Open Quantum Materials Database"}, "ground_state": {"method": "r²SCAN+U+rVV10", "program": "dft", "energy_above_hull_meV_per_atom": 37, "magnetic_order": "ferrimagnetic"}, "notes_on_the_results": {"notes": ["Electrons: 3.24 mₑ in the ab plane and 200 along c, with a harmonic mean of 4.81. Their density-of-states mass, that of one band with both spins which would hold as many carriers as all their valleys do, is 5.20 mₑ. At the edge's own wavevector, the next band of its spin lies 0.14 eV higher. Among the states within 0.1 eV of the edge, that vertical distance falls to zero. The other spin's edge lies about 1.05 eV higher.", "Holes: 5.03 mₑ in the ab plane and 590 along c, with a harmonic mean of 7.51. Their density-of-states mass, that of one band with both spins which would hold as many carriers as all their valleys do, is 7.01 mₑ. At the edge's own wavevector, the next band of its spin lies 0.06 eV lower. Among the states within 0.1 eV of the edge, that vertical distance falls to zero. The other spin's edge lies at about the same level.", "The remaining notes are on the crystal's structure and ground state.", "In its magnetic order, a distortion shifts atoms by up to 0.02 Å, which is averaged out in the structure that is given."], "on_the_method": {"known_error": "We have no test on magnets or on bands as narrow as its electrons' and holes', whose masses depend strongly on the functional and the U, and whose real carriers often hop as small polarons."}}, "run_times": {"this_property": ["r²SCAN+U+rVV10 single point with band energies, 8 runs (32 atoms, 144 k-points, spin-polarised): from 98 s (bands at 1 k-point) to 6.3 min (bands at 251 k-points) on 16 vCPUs (Intel Xeon), summing to 34 min.", "BoltzTraP2, band interpolation and Boltzmann transport (32 atoms, 16 bands, 542 irreducible k-points): 9 s on 4 vCPUs (AMD EPYC).", "Together these used 9.1 vCPU-hours."]}}